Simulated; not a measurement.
{"formula": "HgZn3O4", "space_group": "Pmn2_1", "property": "spin–orbit splittings at the band edges", "method": {"name": "r²SCAN with spin–orbit coupling", "program": "dft", "known_error": "In our tests on 11 semiconductors with no atom heavier than tellurium, r²SCAN's split-off energies were typically 5% under the measured ones (in Carrier and Wei, arXiv:cond-mat/0403409), while its gaps are usually too narrow, and its spin splittings have had only one test against measurement (Sakano et al., arXiv:1205.3005)."}, "notes": ["The bands, and so the gap, were made self-consistent with spin–orbit coupling, with no atom moved.", "The remaining notes are on the crystal's structure and ground state.", "The ground state's two gaps alone don't show whether spin–orbit coupling has inverted the bands.", "The gap of an oxide of Zn, Cd, In or tetravalent Sn in r²SCAN is often half the real one."], "caution": "Some of these results are doubtful; see the notes after them.", "structure": {"cell": {"a": 6.678, "b": 5.775, "c": 5.414}, "sites": [["Hg", "2a", 0, 0.164, 0], ["Zn", "2a", 0, 0.8217, 0.4975], ["Zn", "4b", 0.2487, 0.336, 0.4953], ["O", "2a", 0, 0.1571, 0.423], ["O", "2a", 0, 0.7935, 0.8606], ["O", "4b", 0.2266, 0.6502, 0.3573]], "relaxed_in": "r²SCAN", "starting_structure": "a calculated one from the Alexandria database"}, "values": {"r²SCAN_gap_without_the_coupling_eV": 0.11, "r²SCAN_gap_with_the_coupling_eV": 0.08, "valence_top_at": "Γ", "conduction_bottom_at": "Γ", "valence_spin_splitting_meV": 2, "valence_spin_splitting_coefficient_α_eV_Å": 0.41, "conduction_spin_splitting_meV": 1, "conduction_spin_splitting_coefficient_α_eV_Å": 0.18}, "ground_state": {"method": "r²SCAN", "program": "dft", "energy_above_hull_meV_per_atom": 54, "magnetic_order": "none"}, "notes_on_the_results": {"notes": ["r²SCAN's gap with the coupling, 0.08 eV, is well under HSE06's with spin–orbit coupling, 1.22, which can make the spin splittings many times too large.", "Without the coupling, the valence edge at Γ has three levels within 162 meV. With it, the second pair of levels there lies 68 meV lower than the first, and the third 192 meV lower. The closest fit to one threefold level has a split-off energy of 79 meV, with the reverse of the coupling's sign in p orbitals. That doesn't count as a value, since unrelated levels can fit an energy so far under their spread by chance.", "Without the coupling, the conduction edge isn't a threefold level that lies clear of the other bands, so it gets no split-off energy.", "Spins at the valence edge: the band's two branches lie 2.1 meV apart. Near Γ they part by 2αk, with a linear coefficient α of 0.41 eV Å along [1 0 0], 0.17 along [0 1 0], and next to nothing at right angles to both. The spins mix Rashba's pattern with Dresselhaus's. Their component along any one axis makes up at most 86% of their squared length, with each direction of k weighted by its splitting squared.", "Spins at the conduction edge: the band's two branches lie within 1 meV of each other. Near Γ they part by 2αk, with a linear coefficient α of 0.18 eV Å along [0 1 0], 0.08 along [1 0 0], and next to nothing at right angles to both. The spins circle round the point at right angles to k, in Rashba's pattern. Their component along any one axis makes up at most 83% of their squared length, with each direction of k weighted by its splitting squared."]}, "run_times": {"this_property": ["r²SCAN+SOC single point with band energies (16 atoms, 72 k-points, with a search for the band edges): 7.2 min on 16 vCPUs (AMD EPYC)."]}}